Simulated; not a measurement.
{"formula": "BaAuZn", "space_group": "P-6m2", "property": "plasma frequency and Fermi velocity", "method": {"name": "r²SCAN", "program": "The DFT code and BoltzTraP2 26.3.1", "known_error": "In our tests on 28 metals, its plasma frequencies missed the measured ones by 13% in the median and were mostly too high, most of all in the magnets Fe and FeSn, at 1.7 and 2.6 times the measured."}, "notes": ["BoltzTraP2 interpolated the bands from 192 irreducible k-points. The sums over the Fermi surface are at 300 K, without spin–orbit coupling. The plasma frequency is Drude's, unscreened. All electrons are taken to have one mean free path λ, which isn't calculated. Correlations that make electrons heavier are left out."], "structure": {"cell": {"a": 4.619, "c": 4.535}, "sites": [["Ba", "1a", 0, 0, 0], ["Au", "1d", "1/3", "2/3", 0.5], ["Zn", "1f", "2/3", "1/3", 0.5]], "relaxed_in": "r²SCAN", "starting_structure": "a calculated one from the Alexandria database"}, "values": {"plasma_frequency_eV": 4.81, "rms_fermi_velocity_1e5_m_per_s": 6.2, "resistivity_times_mean_free_path_1e-16_ohm_m2": 14.7, "lowest_plasma_frequency_eV": 3.95, "highest_plasma_frequency_eV": 5.18, "resistivity_times_mean_free_path_along_best_axis_1e-16_ohm_m2": 14.2, "resistivity_times_mean_free_path_along_worst_axis_1e-16_ohm_m2": 15.9}, "ground_state": {"method": "r²SCAN", "program": "dft", "energy_above_hull_meV_per_atom": 1, "magnetic_order": "none"}, "notes_on_the_results": {"notes": ["The plasma frequency is 5.18 eV in the ab plane and 3.95 along c, with a root mean square of 4.81. On their own k-mesh, these sums have 0.64 states per eV and atom at the Fermi level.", "The resistivity times λ is 14.2 × 10⁻¹⁶ Ω m² in the ab plane and 15.9 along c, with a harmonic mean of 14.7."]}, "run_times": {"this_property": ["r²SCAN single point with band energies, 3 runs (3 atoms, 9×9×9 k-mesh): from 15 s (bands at 84 k-points) to 26 s (bands at 320 k-points) on 4 vCPUs (Intel Xeon), summing to 56 s.", "BoltzTraP2, band interpolation and Boltzmann transport, 2 runs (3 atoms, 3 bands): 8 s (192 irreducible k-points) and 11 s (84 irreducible k-points) on 4 vCPUs (AMD EPYC).", "Together these used 5.0 vCPU-minutes."]}}